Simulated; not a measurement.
{"formula": "Rb2MnS2", "space_group": "Ibam", "property": "vacancy", "of": {"defect": "Mn vacancy", "charge": 0}, "method": {"name": "r²SCAN+rVV10 supercell, relaxed in a fixed cell", "program": "dft", "known_error": "In 25 pure metals the vacancy's energy was 0.3 eV from the measured one on average and up to 1.1 eV off, and five vacancies other than O's in compounds with a gap were 0.2 to 1.1 eV too low; no alloy or metallic compound was checked, and of magnetic compounds only two oxides, whose O vacancies were 0.3 and 0.9 eV too high."}, "notes": ["It is in an antiferromagnetic supercell of 60 atoms that repeats every 12.4 Å.", "In the compound the chemical potential of Mn is at most its element's, and wherever it is lower, the vacancy costs less by as much.", "Only the neutral defect was calculated, though in a crystal with a gap a charged one may cost less.", "The remaining notes are on the crystal's structure and ground state.", "Without a U, the gap in r²SCAN+rVV10 of a compound with moments on an open d shell can be several times too narrow.", "r²SCAN+rVV10 can choose the wrong magnetic order, or give one to a crystal that really has none."], "structure": {"cell": {"a": 7.072, "b": 13.127, "c": 6.184}, "sites": [["Rb", "8j", 0.1561, 0.3516, 0], ["Mn", "4a", 0, 0, 0.25], ["S", "8j", 0.1856, 0.0997, 0]], "relaxed_in": "r²SCAN+rVV10", "starting_structure": "a measured one from the Crystallography Open Database"}, "values": {"formation_energy_with_its_atom_put_in_its_element_eV": 3.32, "the_same_with_no_atom_moved_eV": 4.28, "element_as": "antiferromagnetic δ-Mn (space group Im-3m, lower in r²SCAN+rVV10 than its usual form)", "change_of_net_moment_muB": 3.0}, "ground_state": {"method": "r²SCAN+rVV10", "program": "dft", "energy_above_hull_meV_per_atom": 0, "magnetic_order": "antiferromagnetic"}, "notes_on_the_results": {"notes": ["Relaxing moves the nearest atoms: 4 S by 0.16 Å outwards. The distances that shorten by 0.4 Å or more, to under 3.6 Å, are 4 Rb–S from 3.80 to 3.38 Å.", "The crystal's gap in r²SCAN+rVV10 is 2.64 eV, and the vacancy leaves 2.0 empty states in it, about 0.5 eV above the valence band. Further empty levels lie down to about 0.3 eV under the conduction band.", "A learned potential (PET-OMat) gave DFT its first guess, and found no other low minimum by pushing the atoms around this vacancy. From the undistorted crystal, DFT reached the same energy. Four further starting structures for DFT had a new bond between two of the vacancy's anions, or one anion moved into the empty site. Those gave no clearly lower form. Also relaxed: the same site from a starting structure with bonded anions, 1.04 eV higher (its largest move is S's 0.97 Å and its shortest new contact is S–S at 2.17 Å); the same site from a starting structure with bonded anions, 1.14 eV higher (its largest move is S's 0.98 Å and its shortest new contact is S–S at 2.16 Å); the same site from a starting structure with bonded anions, 1.32 eV higher (its largest move is S's 0.83 Å, its shortest new contact is S–S at 2.18 Å and its highest filled level lies about 0.5 eV above the valence band)."]}, "run_times": {"this_property": ["The learned potential PET-OMat, relaxations of a supercell with a vacancy (59 atoms, 1 defect position): 36 s on 16 vCPUs (AMD EPYC).", "r²SCAN+rVV10 relaxation in a fixed cell, 7 runs (4 k-points, spin-polarised): from 39 s (60 atoms, 5 steps) to 1.9 min (59 atoms, 15 steps) on 16 vCPUs (AMD EPYC), summing to 6.9 min.", "r²SCAN+rVV10 single point, 2 runs (10 atoms, spin-polarised): 12 s (24 k-points) and 18 s (72 k-points) on 4 vCPUs (AMD EPYC).", "r²SCAN+rVV10 single point, 2 runs (59 atoms, spin-polarised): 36 s (4 k-points) and 56 s (12 k-points) on 16 vCPUs (AMD EPYC).", "Together these used 2.5 vCPU-hours.", "Its runs, timed or not, include those on the perfect crystal, but not any shared ones behind its element's energy."]}}